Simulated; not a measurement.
{"formula": "Y3ScAu4", "space_group": "P4/mmm", "property": "Mössbauer parameters", "of": {"nucleus": "197Au"}, "method": {"name": "r²SCAN", "program": "dft", "known_error": "Those of linear gold(I) were 11 to 38% too small, and those of square-planar gold(III) up to 1.9 mm/s off, most of all where the measured one is near zero."}, "notes": ["Spin–orbit coupling is left out, which can move the gradients at and beside Au. In our tests it moved some heavy elements' by next to nothing, and Bi's in Bi₂Se₃ by over half.", "The line was fitted to shifts from −1.47 to +2.45 mm/s, so one outside that range may be further off."], "caution": "Some of these results are doubtful; see the notes after them.", "values": {"sites": {"Au1": {"isomer_shift_mm_per_s": null, "quadrupole_splitting_mm_per_s": -0.02}, "Au2": {"isomer_shift_mm_per_s": null, "quadrupole_splitting_mm_per_s": -0.51, "Vzz_1e21_V_per_m2": -4.81, "asymmetry": 0, "Vzz_axis": "along c (towards a neighbouring Au)"}}}, "structure": {"cell": {"a": 3.526, "c": 14.214}, "sites": [["Y", "1a", 0, 0, 0], ["Y", "2g", 0, 0, 0.2569], ["Sc", "1b", 0, 0, 0.5], ["Au", "2h", 0.5, 0.5, 0.1275], ["Au", "2h", 0.5, 0.5, 0.3904]], "relaxed_in": "r²SCAN", "starting_structure": "a calculated one from the Alexandria database"}, "ground_state": {"method": "r²SCAN", "program": "dft", "energy_above_hull_meV_per_atom": 40, "magnetic_order": "none"}, "notes_on_the_results": {"notes": ["The parameters are for atoms at rest. Velocities are for the γ ray of 77.3 keV. The splitting has the sign of eQVzz, for the ground level's tabulated quadrupole moment Q of +547 mb (Stone, IAEA, INDC(NDS)-0833, 2021). A site's number counts its element's sites in the structure's order.", "At Au1 the isomer shift comes out as +6.11 mm/s.", "At Au1, a coarser mesh of k-points changes the quadrupole splitting by 0.01 mm/s.", "So its gradient, in 10²¹ V/m², isn't given as a value: Vzz = −0.174 along c and η = 0.", "At Au2 the isomer shift comes out as +5.58 mm/s.", "By Löwdin's projections in the DFT code, Au1's d orbitals hold 9.60 electrons, and dxy + dx²−y² − (dxz + dyz)/2 − dz² is +0.01, with z along the axis of Vzz; Au2's d orbitals hold 9.60 electrons, and dxy + dx²−y² − (dxz + dyz)/2 − dz² is 0.00, with z along the axis of Vzz. These counts move charge from anions to cations, so they compare only between sites with like neighbours, and to about 0.03 electron. A positive imbalance makes Vzz more positive, but uneven p orbitals, which aren't counted, often outweigh it.", "The isomer shift is against a source in Pt, from the density at the nucleus by a straight line that is fitted to the measured shifts of 12 sites. It misses those by nearly a fifth of their range, so the shift isn't given as a value."]}, "run_times": {"this_property": ["r²SCAN single point with electric field gradients (8 atoms, 2,312 k-points): 2.5 min on 4 vCPUs (Intel Xeon).", "r²SCAN single point with electric field gradients on a coarser k-mesh as a check (8 atoms, 1,014 k-points): 45 s on 4 vCPUs (Intel Xeon).", "r²SCAN single point (8 atoms, 484 k-points): 24 s on 4 vCPUs (AMD EPYC).", "Together these used 14 vCPU-minutes."]}}